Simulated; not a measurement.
{"formula": "RbTl2PaCl8", "space_group": "P2/m", "property": "relaxed structure and formation energy", "method": {"name": "r²SCAN+rVV10", "program": "dft", "known_error": "On compounds of Pa to Cm in our tests, with or without rVV10, it missed over 50 measured formation enthalpies by 0.07 to 0.08 eV per atom and 147 volumes by 2.2% on average. Its competing phases and elements may have used any of our builds. Put on one zero, their energies agreed within 0.13 meV per atom in nine of ten, but about one magnetic run in fifty ended in another state."}, "notes": ["The values with spin–orbit coupling rest on a further run, with no atom moved. All the others leave it out. With Pa to Cm we haven't tested the coupling's effect on the formation energy against measurement, and it can differ much between functionals and between programs.", "The hull is built from a list of measured and predicted phases of these elements, in the same method. Most of those were relaxed by a learned potential and then loosely by DFT, which in a few left the potential's cell as it was.", "In our tests the cohesive energies of Th to Cm missed by up to 1 eV per atom.", "Without spin–orbit coupling, which lowers free atoms of Tl, Pb, Bi and Po, the cohesive energy is too high.", "A label such as Cl1 counts that element's sites, in the structure's order.", "The formation energy is relative to bcc Rb, hcp Tl, tetragonal Pa and Cl₂ molecules.", "Our list of phases has no other structure of this formula, so none was compared.", "Few compounds of Pa have been made, so a missing competing phase is likelier than usual.", "Protactinium has no stable isotope, so this crystal is radioactive.", "Where empty 5f levels set the gap, that in r²SCAN+rVV10 can be far narrower than a hybrid functional's, and we haven't tested it against measurement.", "With spin–orbit coupling a gap in r²SCAN+rVV10 is usually too narrow, so it needn't be nearer the real one than the gap without."], "caution": "Some of these results are doubtful; see the notes after them.", "values": {"formation_energy_eV_per_atom": -1.853, "energy_above_hull_meV_per_atom": 74, "cohesive_energy_eV_per_atom": 3.76, "band_gap_eV": 1.37, "gap_is_direct": true, "least_direct_gap_eV": 1.37, "density_g_per_cm3": 4.22, "volume_Å3_per_atom": 33.06, "magnetic_order": "none", "formation_energy_with_spin_orbit_eV_per_atom": -1.832, "band_gap_with_spin_orbit_eV": 1.25, "least_direct_gap_with_spin_orbit_eV": 1.25, "dimensions_of_bonding": 3, "is_polar": false, "nearest_neighbours_Å": {"Pa–Cl": 2.53, "Tl–Cl": 2.89, "Rb–Cl": 3.31}, "neighbours": {"Rb": "8 Cl (2 at 3.31, 4 at 3.47 and 2 at 3.53 Å)", "Tl": "6 Cl (2 at 2.89, 2 at 3.39 and 2 at 3.46 Å, the nearest two 83° apart) [2 more Cl at 3.73 Å]", "Pa": "6 Cl (2 at 2.53 and 4 at 2.57 Å) [PaCl₆ octahedron, angles 85 to 95°]", "Cl1": "2 Tl at 2.89 Å (97° apart) and 2 Rb at 3.31 and 3.53 Å", "Cl2": "1 Pa at 2.53 Å and 2 Tl at 3.39 Å", "Cl3": "1 Pa at 2.57 Å, 1 Tl at 3.46 Å and 1 Rb at 3.47 Å"}, "lowest_mixture_of_other_formulas": [{"formula": "RbPaCl6", "space_group": "R-3", "share_of_atoms": 0.667, "formation_energy_eV_per_atom": -2.283, "structure_is_from": "our own calculations"}, {"formula": "TlCl", "space_group": "Pm-3m", "share_of_atoms": 0.333, "formation_energy_eV_per_atom": -1.214, "structure_is_from": "the Materials Project"}], "energy_above_that_mixture_meV_per_atom": 74}, "structure": {"cell": {"a": 5.78, "b": 9.752, "c": 7.321, "beta": 105.94}, "sites": [["Rb", "1a", 0, 0, 0], ["Tl", "2l", 0.5, 0.223, 0.5], ["Pa", "1b", 0, 0.5, 0], ["Cl", "2m", 0.5686, 0, 0.2595], ["Cl", "2n", 0.428, 0.5, 0.2106], ["Cl", "4o", 0.069, 0.3071, 0.7808]], "relaxed_in": "r²SCAN+rVV10", "before_relaxation": {"source": "a calculated one from the Alexandria database", "space_group": "P2/m", "cell": {"a": 6.92, "b": 9.626, "c": 7.552, "beta": 92.01}, "sites": [["Rb", "1a", 0, 0, 0], ["Tl", "2l", 0.5, 0.2264, 0.5], ["Pa", "1b", 0, 0.5, 0], ["Cl", "2m", 0.3611, 0, 0.2775], ["Cl", "2n", 0.3119, 0.5, 0.1879], ["Cl", "4o", 0.1342, 0.3092, 0.7992]]}}, "notes_on_the_results": {"notes": ["DFT reaches this structure both by itself and after a learned potential has taken the relaxation's first steps. No distortion of lower symmetry was looked for, except any that an order of spins or orbitals brings, so the crystal may be unstable against one.", "The crystal's relaxation moved far from the starting structure.", "Through its 6 Cl, Tl shares edges with 2 Tl and 2 Pa. Through its 6 Cl, Pa shares edges with 4 Tl. That count leaves out Rb.", "The crystal's strongest bonds, judged by their lengths, formed layers before its relaxation, and now form a three-dimensional network. A bond that joins them, Rb–Cl, has shortened from 4.96 to 3.53 Å.", "No moments survive from a start with parallel spins.", "The band gap is direct, at the zone-boundary point k = (0.5, 0, −0.5). The valence bands are as high at a point near k = (0.21, 0, −0.35), to within 0.01 eV. Here k is in the reciprocal axes of the conventional cell."]}, "run_times": {"relaxation_and_ground_state": ["The learned potential PET-MAD, first guess at the structure, which DFT may not use (12 atoms): 20 s on 4 vCPUs (Intel Xeon).", "r²SCAN+rVV10 single point, 3 runs (12 atoms): from 10 s (20 k-points) to 26 s (24 k-points, spin-polarised) on 4 vCPUs (Intel Xeon), summing to 57 s.", "r²SCAN+rVV10 single point (12 atoms, 108 k-points): 13 s on 16 vCPUs (Intel Xeon).", "r²SCAN+rVV10 relaxation, 3 runs (12 atoms): from 6 s (24 k-points, 2 steps) to 15 s (24 k-points, 9 steps) on 16 vCPUs (Intel Xeon), summing to 29 s.", "r²SCAN+rVV10 relaxation (12 atoms, 12 k-points, 11 steps): 45 s on 4 vCPUs (Intel Xeon).", "r²SCAN+rVV10 single point with band energies (12 atoms, 24 k-points, bands at 78 k-points): 12 s on 16 vCPUs (Intel Xeon).", "r²SCAN+rVV10 single point with band energies (12 atoms, 24 k-points, bands at 21 k-points): 16 s on 4 vCPUs (Intel Xeon).", "r²SCAN+rVV10+SOC single point with band energies, 2 runs (12 atoms, 20 k-points): 8 s (with a search for the band edges over many further k-points) and 9 s (bands at 13 k-points) on 16 vCPUs (AMD EPYC).", "Together these used 28 vCPU-minutes."]}}